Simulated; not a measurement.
{"formula": "InAl2Sb3", "space_group": "Cc", "property": "point defect", "of": {"defect": "Al on In's site"}, "method": {"name": "HSE06 supercell at one k-point, with the atoms held where r²SCAN+rVV10 left them after a search in PBEsol, and corrected for its size", "program": "VASP 6.6.1, with our DFT code for the band gap and the permittivities, and pydefect 0.10.1 for the correction", "known_error": "This sort of defect wasn't checked systematically, but donors' levels deeper than 0.1 eV were 0.3 eV from measured ones on average, and anion vacancies' 0.5 eV."}, "notes": ["Charges from +2 to −2 were calculated, in a supercell of 48 atoms whose images lie 11.7 Å apart. There, at one mean-value k-point, away from Γ, VASP relaxed 15 defect structures with PBEsol, and then, with r²SCAN+rVV10, the best at each charge that the defect held. A relaxation stops, often at its first step in the second functional, once it is predicted to gain under 4 meV more in the first or 8 meV in the second, and that gain is counted. One that runs out of steps may have up to 50 meV left. The size correction (after Kumagai and Oba) uses a static permittivity of 12.8 to 12.9 by axis.", "An electron that might trap itself beside it wasn't sought. Only the nearest neighbours are listed, so longer bonds may be left out.", "The remaining notes are on the crystal's structure and ground state.", "The gap in r²SCAN+rVV10 is typically 20 to 30% too narrow, by our tests.", "With spin–orbit coupling a gap in r²SCAN+rVV10 is usually too narrow, so it needn't be nearer the real one than the gap without."], "values": {"host_band_gap_eV": 1.62, "stable_charges": [0], "transition_levels": []}, "structure": {"cell": {"a": 7.675, "b": 13.308, "c": 7.675, "beta": 109.31}, "sites": [["In", "4a", 0, 0.0856, 0], ["Al", "4a", 0.0003, 0.253, 0.5006], ["Al", "4a", 0.0006, 0.4171, 1.0001], ["Sb", "4a", 0.1111, 0.4177, 0.3686], ["Sb", "4a", 0.1311, 0.2583, 0.8701], ["Sb", "4a", 0.1344, 0.0909, 0.3869]], "relaxed_in": "r²SCAN+rVV10", "starting_structure": "a calculated one from the Alexandria database"}, "ground_state": {"method": "r²SCAN+rVV10", "program": "our DFT code", "energy_above_hull_meV_per_atom": 1, "magnetic_order": "none"}, "notes_on_the_results": {"notes": ["VASP then ran HSE06 on one of the defect's structures and on the perfect cell, with the atoms held. Those are the states that were stable in r²SCAN or might become so, and the hybrid hasn't tested any other charge. The valence-band top is the perfect cell's highest level, moved by r²SCAN's step from its k-point to the true top, and the gap of 1.6 eV is HSE06's by our DFT code. These values leave out spin–orbit coupling, which narrows the ground state's gap by 0.21 eV.", "The defect is neutral at every Fermi level, with no level found in the gap. No positive state was found to be stable in the gap. No negative state was found to be stable in the gap.", "Counting from the valence-band top, the study from r²SCAN+rVV10's energies, in the same gap, has no level in the gap.", "At a charge of 0, it has 4 Sb at 2.69 Å, where In had 4 Sb at 2.81 Å."]}, "run_times": {"this_property": ["Our DFT code, r²SCAN single point, 2 runs (12 atoms): 11 s (3×3×3 k-mesh) and 29 s (5×5×5 k-mesh) on 4 vCPUs (AMD EPYC).", "Our DFT code, r²SCAN single point with band energies (12 atoms, 3×3×3 k-mesh, bands at 72 k-points): 20 s on 16 vCPUs (AMD EPYC).", "Our DFT code, r²SCAN single point with band energies, 3 runs (12 atoms): from 13 s (3×3×3 k-mesh, bands at 8 k-points) to 20 s (4×4×4 k-mesh, bands at 4 k-points) on 4 vCPUs (AMD EPYC), summing to 53 s.", "Our DFT code, HSE06 single point with band energies (12 atoms, 36 k-points, bands at 2 k-points): 2.5 min on 16 vCPUs (AMD EPYC).", "Our DFT code, r²SCAN DFPT Γ-point phonons, permittivity and Born charges with their ground state (12 atoms, 4×4×4 k-mesh, 6×6×6 k-mesh for the density and further k-points of its own for the field's response): 7.3 min on 16 vCPUs (AMD EPYC).", "pydefect, finite-size charge corrections, 12 runs: 2 s each on 4 vCPUs (AMD EPYC), summing to 24 s.", "Its runs, timed or not, include those on the perfect crystal, and the semilocal search for the defect's structures."]}}